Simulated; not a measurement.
{"material": "amorphous SiO₂/largely crystalline HfO₂ with an oxide layer of 50% Sc and 50% Zr", "family": "dipole layers between amorphous silica and largely crystalline hafnia", "design": {"dopant": "Sc", "codopant": "Zr", "share": 50}, "added_cations_1e14_per_cm2": {"Sc": 3.63, "Zr": 3.63}, "method": "Learned potentials made this structure. NEP89 quenched the two films, and PET-MAD relaxed them, and then, with every mass set to 25 u, melted the middle of the stack at 5000 K, held it at 3200 K for 4.5 ps, cooled it to 1400 K in 9 ps and then to 100 K, and relaxed it. r²SCAN at 500 eV (PAW, Γ point, dipole correction) then relaxed it for up to 12 steps, towards 0.12 eV/Å. Atoms tagged 0 stayed where the potentials put them, and those tagged 2 moved as one body. The undoped stacks' and crystalline oxides' values were calculated beforehand in the DFT code, with the same PAW files. A threshold shift is the vacuum step of a blank, which is the same stack with a layer of HfO₂, less this stack's.", "check_against_measurements": "This method missed its check: for six elements, differences between mean shifts were 0.32 V off, where 0.25 was allowed and predicting no change gives 0.44. That supports a large change's direction, and not its size. The other quantities are unchecked. Measured with Sc alone, in other stacks: −0.05 V for a whole film of its oxide, with fixed charge taken out (Adachi et al., ECS Transactions 11(4), 157, 2007). No measured shift was compared for Zr.", "limits": "There is no silicon channel, gate metal or fixed charge, and the layer was put at the interface by hand. The potentials have no explicit long-range electrostatics. PET-MAD's energies favour large dipoles more than r²SCAN's do, so it probably exaggerates differences between layers. The slab's free faces can set its gap. The melt's height is fixed by an assumed volume for each oxide, which the added thickness mostly repeats.", "note": "This is one small glass. Its step scatters from glass to glass by 0.6 to 1.2 V, depending on the layer, so only the mean of many is a prediction. A state's shares are as the DFT code divides it among the atoms, and another division would give other shares.", "zero_of_the_shifts": "The blank only adds HfO₂ to HfO₂, which should shift nothing, yet its vacuum step lies 0.26 ± 0.05 V from that of the stack with no layer, for an unknown cause. So the zero of these shifts is unsure by about that much, and those from the blank were mostly more negative than the measured ones. This layer's mean shift is negative from the blank and positive from the stack with no layer, so the calculation doesn't show which way it moves a threshold.", "threshold_shift_of_all_cells_V": {"mean": -0.01, "standard_error": 0.059, "cells": 127, "mean_from_the_stack_with_no_layer": 0.251}, "r2SCAN": {"vacuum_step_hafnia_less_silica_eV": -1.127, "slab_gap_eV": 4.037, "highest_filled_state_shares": {"Si": 0.0, "O": 0.95, "Hf": 0.05, "Zr": 0.0, "Sc": 0.0}, "lowest_empty_state_shares": {"Si": 0.01, "O": 0.35, "Hf": 0.21, "Zr": 0.35, "Sc": 0.08}, "threshold_shift_V": -0.79, "largest_force_left_eV_per_angstrom": 0.084, "dopants": {"Sc": {"effective_coordination_number": 4.41, "oxygen_bond_angstrom": 2.042, "share_of_its_oxygens_on_Si": 0.39, "share_of_its_oxygens_on_Hf": 0.61}, "Zr": {"effective_coordination_number": 4.97, "oxygen_bond_angstrom": 2.065, "share_of_its_oxygens_on_Si": 0.37, "share_of_its_oxygens_on_Hf": 0.63}}, "Si_O_Si_bridges": 43, "oxygens_on_one_Si": 10, "O_O_bonds": 0}, "structure_from_the_learned_potentials": {"cell_angstrom": [10.5, 10.5, 29.0], "elements": "Si Si O O Si O Si O O O O O Si O O O Si O O O O Si O O Si O O O O O Si O O O O O O Si O O Si O O O Si O O O O O O Si O Si O O O Si O Si Si O Si Si Si Si Si O Si O Si O O O O Hf O Hf O O Hf O O Hf Hf Hf O Hf Hf O Hf O O O O O O O O Hf Hf O O O Hf Hf O Hf O O O O O Hf O O Hf Hf O O O Hf O O O O O Hf O O O Hf Hf O O O O Hf Hf Hf O O O O O Zr Zr O Sc Sc Zr O Sc O O O O Zr O O O O O O Sc O", "tags": "1110110010101001010011110011100110001110111001110010000001111010000001102221222211111211211112222121222122122211211222111121112111222122112121211111111111111111111111", "positions_angstrom": [[9.784, 8.636, 11.313], [0.535, 4.293, 11.638], [9.388, 7.721, 10.054], [8.092, 8.083, 7.812], [0.169, 2.756, 9.125], [9.146, 8.01, 12.696], [3.524, 4.917, 7.837], [3.116, 3.634, 6.893], [2.472, 0.387, 15.396], [4.098, 6.416, 5.346], [4.364, 2.884, 11.529], [0.769, 2.7, 5.916], [3.437, 0.761, 14.169], [2.774, 8.664, 6.315], [2.64, 6.227, 7.478], [7.718, 1.444, 9.652], [5.498, 5.743, 5.978], [0.049, 4.074, 10.097], [1.29, 6.825, 5.39], [4.812, 10.078, 5.91], [4.875, 9.984, 10.82], [4.689, 4.2, 10.65], [1.902, 3.475, 11.647], [2.849, 1.103, 10.471], [6.309, 0.128, 6.104], [5.06, 5.32, 7.484], [3.35, 7.446, 11.051], [4.671, 5.376, 11.795], [3.613, 4.507, 9.431], [6.863, 2.955, 7.547], [2.055, 2.389, 6.872], [5.096, 1.67, 9.249], [6.617, 10.183, 12.876], [10.346, 6.828, 7.731], [1.585, 2.335, 8.431], [8.13, 5.674, 8.825], [8.971, 10.084, 11.291], [8.968, 2.556, 13.409], [8.363, 1.952, 12.025], [6.619, 6.899, 5.922], [8.823, 1.117, 10.735], [10.244, 1.518, 10.086], [6.032, 6.807, 10.177], [3.594, 10.123, 8.345], [2.75, 7.057, 6.084], [7.97, 5.519, 11.511], [6.21, 4.186, 10.045], [7.159, 0.942, 15.482], [6.418, 1.572, 5.344], [9.166, 7.465, 5.49], [9.488, 1.239, 14.19], [3.431, 10.082, 6.738], [10.021, 4.987, 5.979], [7.791, 7.989, 6.204], [2.642, 0.963, 6.374], [6.151, 4.342, 5.37], [6.517, 0.387, 7.689], [5.244, 9.561, 12.375], [4.05, 9.946, 13.414], [4.114, 0.419, 9.693], [2.896, 2.203, 11.662], [9.66, 3.036, 7.9], [7.115, 5.55, 10.124], [9.029, 7.041, 8.651], [10.364, 6.546, 6.12], [6.956, 3.012, 5.914], [6.589, 1.735, 8.574], [8.534, 3.008, 5.517], [9.867, 3.431, 6.325], [10.004, 3.752, 12.843], [4.837, 6.935, 11.312], [7.341, 9.453, 5.651], [6.021, 7.371, 23.649], [8.413, 9.12, 21.642], [3.213, 0.37, 23.597], [6.335, 2.517, 19.105], [5.692, 2.121, 21.838], [9.83, 0.367, 22.128], [6.02, 0.371, 23.65], [3.163, 9.122, 21.64], [0.174, 8.909, 18.751], [4.282, 7.522, 16.36], [8.159, 1.729, 18.039], [2.28, 7.894, 16.287], [8.571, 0.192, 16.698], [7.164, 9.12, 23.227], [2.036, 5.968, 17.133], [9.838, 2.083, 19.119], [4.579, 7.371, 22.123], [5.023, 4.692, 15.345], [3.549, 9.177, 19.4], [4.594, 1.82, 14.593], [8.434, 9.137, 18.02], [5.692, 5.62, 21.837], [3.163, 2.122, 21.64], [0.771, 0.368, 23.653], [3.163, 5.624, 21.641], [2.324, 9.467, 17.799], [8.461, 3.872, 23.602], [8.527, 5.666, 19.529], [1.916, 5.618, 23.228], [6.02, 3.872, 23.651], [0.441, 9.119, 21.84], [1.801, 7.751, 19.476], [7.166, 5.62, 23.228], [1.916, 2.118, 23.228], [5.713, 2.968, 17.191], [7.165, 2.12, 23.228], [0.771, 3.869, 23.656], [3.211, 3.871, 23.596], [4.271, 7.292, 20.033], [1.275, 1.429, 18.965], [8.412, 2.122, 21.643], [3.82, 4.1, 16.849], [10.474, 0.262, 17.15], [3.212, 7.371, 23.599], [9.828, 7.368, 22.128], [4.58, 3.872, 22.124], [6.906, 6.772, 16.816], [9.739, 3.891, 20.018], [6.7, 0.639, 19.864], [7.354, 9.32, 19.737], [0.44, 5.619, 21.841], [5.404, 7.906, 12.523], [0.182, 7.971, 16.959], [7.119, 7.171, 19.622], [0.44, 2.119, 21.843], [2.926, 2.347, 19.632], [3.367, 2.22, 17.645], [9.721, 0.108, 19.927], [0.772, 7.368, 23.652], [1.917, 9.117, 23.227], [9.828, 3.868, 22.129], [7.216, 4.218, 19.301], [8.462, 7.371, 23.602], [8.462, 0.369, 23.6], [3.949, 0.503, 20.008], [8.791, 7.206, 16.198], [4.58, 0.372, 22.125], [2.726, 5.952, 19.513], [5.691, 9.122, 21.837], [5.469, 9.046, 18.694], [8.412, 5.623, 21.643], [4.668, 3.395, 19.958], [10.463, 2.958, 17.298], [8.95, 5.964, 13.17], [6.236, 2.637, 15.267], [7.855, 3.444, 14.193], [8.376, 10.03, 13.59], [5.671, 6.591, 15.231], [1.586, 1.558, 16.825], [0.834, 8.851, 11.519], [1.895, 7.481, 12.393], [9.739, 7.488, 19.938], [4.266, 5.451, 18.253], [8.607, 9.086, 15.341], [2.539, 1.506, 13.05], [0.444, 4.804, 16.617], [9.98, 5.814, 15.1], [2.027, 3.544, 15.935], [7.603, 6.629, 14.426], [9.39, 5.721, 17.672], [0.561, 5.85, 12.099], [2.057, 7.689, 14.38], [5.597, 7.05, 18.334], [2.009, 4.13, 19.344]]}, "structure_after_r2SCAN": {"cell_angstrom": [10.5, 10.5, 29.0], "elements": "Si Si O O Si O Si O O O O O Si O O O Si O O O O Si O O Si O O O O O Si O O O O O O Si O O Si O O O Si O O O O O O Si O Si O O O Si O Si Si O Si Si Si Si Si O Si O Si O O O O Hf O Hf O O Hf O O Hf Hf Hf O Hf Hf O Hf O O O O O O O O Hf Hf O O O Hf Hf O Hf O O O O O Hf O O Hf Hf O O O Hf O O O O O Hf O O O Hf Hf O O O O Hf Hf Hf O O O O O Zr Zr O Sc Sc Zr O Sc O O O O Zr O O O O O O Sc O", "tags": "1110110010101001010011110011100110001110111001110010000001111010000001102221222211111211211112222121222122122211211222111121112111222122112121211111111111111111111111", "positions_angstrom": [[9.871, 8.726, 11.217], [0.668, 4.387, 11.5], [9.388, 7.75, 10.033], [8.092, 8.083, 7.812], [0.196, 2.827, 9.107], [9.352, 8.085, 12.625], [3.524, 4.917, 7.837], [3.116, 3.634, 6.893], [2.616, 0.342, 15.287], [4.098, 6.416, 5.346], [4.423, 2.888, 11.508], [0.769, 2.7, 5.916], [3.566, 0.789, 14.077], [2.774, 8.664, 6.315], [2.64, 6.227, 7.478], [7.729, 1.477, 9.645], [5.498, 5.743, 5.978], [0.173, 4.215, 9.962], [1.29, 6.825, 5.39], [4.812, 10.078, 5.91], [4.951, 9.942, 10.723], [4.704, 4.209, 10.629], [1.976, 3.491, 11.541], [2.895, 1.078, 10.476], [6.309, 0.128, 6.104], [5.06, 5.32, 7.484], [3.423, 7.485, 10.883], [4.675, 5.403, 11.754], [3.616, 4.507, 9.423], [6.863, 2.955, 7.547], [2.055, 2.389, 6.872], [5.094, 1.68, 9.228], [6.731, 10.138, 12.71], [10.346, 6.828, 7.731], [1.585, 2.335, 8.431], [8.13, 5.674, 8.825], [9.042, 10.156, 11.22], [9.14, 2.661, 13.326], [8.362, 1.978, 12.053], [6.619, 6.899, 5.922], [8.838, 1.192, 10.73], [10.258, 1.674, 10.151], [6.076, 6.814, 10.138], [3.594, 10.123, 8.345], [2.75, 7.057, 6.084], [8.011, 5.513, 11.462], [6.22, 4.187, 10.027], [7.409, 0.978, 15.133], [6.418, 1.572, 5.344], [9.166, 7.465, 5.49], [9.79, 1.385, 14.048], [3.431, 10.082, 6.738], [10.021, 4.987, 5.979], [7.791, 7.989, 6.204], [2.642, 0.963, 6.374], [6.151, 4.342, 5.37], [6.517, 0.387, 7.689], [5.337, 9.549, 12.275], [4.159, 9.999, 13.289], [4.143, 0.407, 9.672], [2.951, 2.214, 11.625], [9.66, 3.036, 7.9], [7.129, 5.542, 10.109], [9.029, 7.041, 8.651], [10.364, 6.546, 6.12], [6.956, 3.012, 5.914], [6.589, 1.735, 8.574], [8.534, 3.008, 5.517], [9.867, 3.431, 6.325], [10.101, 3.853, 12.658], [4.869, 6.945, 11.239], [7.341, 9.453, 5.651], [6.196, 7.416, 23.36], [8.588, 9.165, 21.353], [3.388, 0.415, 23.308], [6.481, 2.511, 18.924], [5.867, 2.166, 21.549], [10.005, 0.412, 21.838], [6.195, 0.416, 23.36], [3.339, 9.167, 21.351], [0.311, 8.955, 18.536], [4.393, 7.564, 16.118], [8.266, 1.779, 17.827], [2.389, 7.991, 16.063], [8.686, 0.231, 16.545], [7.34, 9.165, 22.938], [2.141, 6.073, 16.914], [9.973, 2.151, 18.87], [4.754, 7.416, 21.833], [5.217, 4.714, 15.117], [3.679, 9.23, 19.152], [4.729, 1.84, 14.504], [8.56, 9.173, 17.839], [5.867, 5.665, 21.548], [3.338, 2.167, 21.351], [0.946, 0.412, 23.364], [3.338, 5.669, 21.351], [2.415, 9.525, 17.616], [8.636, 3.917, 23.312], [8.646, 5.692, 19.262], [2.092, 5.663, 22.938], [6.196, 3.917, 23.362], [0.616, 9.164, 21.55], [1.93, 7.779, 19.253], [7.341, 5.665, 22.938], [2.091, 2.163, 22.938], [5.883, 2.978, 16.984], [7.34, 2.165, 22.939], [0.946, 3.914, 23.366], [3.387, 3.915, 23.306], [4.409, 7.334, 19.742], [1.416, 1.534, 18.68], [8.588, 2.167, 21.354], [3.982, 4.106, 16.589], [10.571, 0.327, 16.935], [3.388, 7.416, 23.309], [10.004, 7.413, 21.838], [4.755, 3.917, 21.834], [7.007, 6.858, 16.546], [9.935, 3.963, 19.738], [6.874, 0.626, 19.651], [7.413, 9.274, 19.51], [0.616, 5.664, 21.552], [5.409, 7.887, 12.487], [0.299, 8.047, 16.734], [7.209, 7.151, 19.327], [0.615, 2.164, 21.553], [3.081, 2.392, 19.349], [3.517, 2.237, 17.37], [9.972, 0.186, 19.678], [0.948, 7.413, 23.363], [2.093, 9.162, 22.937], [10.004, 3.913, 21.839], [7.391, 4.181, 19.139], [8.637, 7.416, 23.313], [8.637, 0.414, 23.311], [4.129, 0.56, 19.717], [8.908, 7.275, 15.976], [4.755, 0.417, 21.835], [2.865, 5.993, 19.228], [5.866, 9.166, 21.548], [5.59, 9.094, 18.428], [8.588, 5.668, 21.353], [4.805, 3.456, 19.685], [10.554, 3.02, 17.037], [9.113, 6.044, 13.013], [6.412, 2.688, 15.088], [8.065, 3.559, 14.143], [8.471, 10.234, 13.515], [5.798, 6.646, 14.94], [1.684, 1.633, 16.587], [0.928, 8.967, 11.271], [1.966, 7.614, 12.202], [9.862, 7.506, 19.68], [4.407, 5.476, 17.96], [8.733, 9.161, 15.167], [2.603, 1.565, 13.033], [0.584, 4.872, 16.403], [10.142, 5.898, 14.888], [2.163, 3.612, 15.718], [7.737, 6.705, 14.223], [9.484, 5.772, 17.409], [0.712, 5.937, 11.952], [2.146, 7.791, 14.169], [5.675, 7.097, 18.01], [2.168, 4.173, 19.019]]}, "run_times": ["melt and quench of 2 cells with the learned potential PET-MAD, 64 runs (166 atoms): 2,042 to 5,586 s each on 4 vCPUs (AMD EPYC, Intel Xeon).", "r²SCAN relaxation, 128 runs (166 atoms): 121 to 901 s each on 16 vCPUs (AMD EPYC, Intel Xeon).", "HSE06 single point, 4 runs (166 atoms): 577 to 1,641 s each on 16 vCPUs (AMD EPYC, Intel Xeon)."]}